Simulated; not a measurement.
{"formula": "SrMn(PO4)2", "space_group": "C2/m", "property": "band gap", "method": {"name": "HSE06, without phonons or spin–orbit coupling", "program": "dft", "known_error": "In our tests on 44 magnetic insulators of 3d metals, HSE06 missed the measured gap, mostly an edge of absorption, by 0.7 eV on average, and was usually too wide."}, "notes": ["Whether the gap is direct is judged in the zone of the magnetic cell, which is twice as large as the crystal's primitive cell and folds its bands.", "Excitations within a partly filled d shell can absorb light far below this gap.", "The remaining notes are on the crystal's structure and ground state.", "r²SCAN+U can choose the wrong magnetic order, or give one to a crystal that really has none."], "structure": {"cell": {"a": 7.866, "b": 5.122, "c": 7.309, "beta": 94.15}, "sites": [["Sr", "2a", 0, 0, 0], ["Mn", "2c", 0, 0, 0.5], ["P", "4i", 0.3685, 0, 0.7063], ["O", "4i", 0.2337, 0, 0.5455], ["O", "4i", 0.3086, 0, 0.8977], ["O", "8j", 0.0171, 0.2535, 0.3115]], "relaxed_in": "r²SCAN+U (U = 1.7 eV on Mn)", "starting_structure": "a calculated one from the Open Quantum Materials Database"}, "values": {"band_gap_eV": 3.31, "gap_type": "indirect, but nearly direct", "least_direct_gap_eV": 3.33, "sizes_of_the_largest_moments_within_atomic_spheres_μB": {"Mn": 2.56}}, "ground_state": {"method": "r²SCAN+U", "program": "dft", "energy_above_hull_meV_per_atom": 0, "band_gap_eV": 2.12, "magnetic_order": "antiferromagnetic"}, "run_times": {"this_property": ["HSE06 single point with band energies (24 atoms, 45 k-points, bands at 5 k-points, spin-polarised): 6.2 min on 16 vCPUs (AMD EPYC)."]}}